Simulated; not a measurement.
{"formula": "YNbO4", "space_group": "C2/c", "property": "point defect", "of": {"defect": "Ti on Nb's site"}, "method": {"name": "HSE06 supercell at one k-point, with the atoms held where r²SCAN left them after a search in PBEsol, and corrected for its size", "program": "VASP 6.6.1, with our DFT code for the band gap and the permittivities, and pydefect 0.10.1 for the correction", "known_error": "Only two deep acceptors' levels were checked, which were 0.06 and 0.13 eV deeper than measured; it binds localised holes less deeply than our study in r²SCAN, by up to 2 eV in the widest gaps."}, "notes": ["Charges from +3 to −1 were calculated, in a supercell of 60 atoms whose images lie 9.8 Å apart. There, at one mean-value k-point, away from Γ, VASP relaxed 13 defect structures with PBEsol, and then, with r²SCAN, the best at each charge that the defect held. A relaxation stops, often at its first step in the second functional, once it is predicted to gain under 4 meV more in the first or 8 meV in the second, and that gain is counted. One that runs out of steps may have up to 50 meV left. The size correction (after Kumagai and Oba) uses a static permittivity of 13 to 30 by axis.", "Where Ti has a partly filled d or f shell, its levels are less sure, since its structures and spins are r²SCAN's, and a hybrid too can misplace such a shell.", "This Ti has no valence electron left to give once the defect's charge is −1, so at +1 the further holes are on the host's atoms, some of which may have formed a new bond. Only the nearest neighbours are listed, so longer bonds may be left out.", "In such a compound of Nb, HSE06's gap may be too wide as well as too narrow, and the levels' depths err with it.", "The remaining notes are on the crystal's structure and ground state.", "In a wide-gap oxide of Ti, V, Nb, Ta, Mo or W, the gap in r²SCAN is typically 0 to 15% below the measured edge of absorption, by our tests."], "caution": "Some of these results are doubtful; see the notes after them.", "values": {"host_band_gap_eV": 5.24, "stable_charges": [2, 1, -1], "further_charges_may_be_stable": true, "transition_levels": [{"charges": "+2/+1", "above_valence_band_eV": 0.66, "below_conduction_band_eV": 4.58}, {"charges": "+1/-1", "above_valence_band_eV": 1.02, "below_conduction_band_eV": 4.22}]}, "structure": {"cell": {"a": 7.084, "b": 10.985, "c": 5.093, "beta": 131.81}, "sites": [["Y", "4e", 0, 0.1285, 0.25], ["Nb", "4e", 0, 0.6081, 0.25], ["O", "8f", 0.1604, 0.2896, 0.6617], ["O", "8f", 0.2469, 0.4675, 0.2017]], "relaxed_in": "r²SCAN", "starting_structure": "a measured one from the Crystallography Open Database"}, "ground_state": {"method": "r²SCAN", "program": "our DFT code", "energy_above_hull_meV_per_atom": 0, "magnetic_order": "none"}, "notes_on_the_results": {"notes": ["VASP then ran HSE06 on four of the defect's structures and on the perfect cell, with the atoms held. Those are the states that were stable in r²SCAN or might become so, and the hybrid hasn't tested any other charge. The valence-band top is the perfect cell's highest level, moved by r²SCAN's step from its k-point to the true top, and the gap of 5.2 eV is HSE06's by our DFT code.", "As the Fermi level rises through the gap, the defect's charge goes from +2 to +1, then −1. (+2/+1) lies 0.66 eV above the valence-band top and 4.58 eV below the conduction-band bottom. (+1/−1) lies 1.02 eV above the valence-band top and 4.22 eV below the conduction-band bottom. It takes more than one electron at once, but there the charge 0 lies 0.07 eV higher, so near that a negative U isn't shown.", "Counting from the valence-band top, the study from r²SCAN's energies, in the same gap, has (+2/0) unsettled at 0.74 eV; (0/−1) at 1.10 eV. That study's energy at a charge of 0 isn't plain r²SCAN's, whose self-interaction tends to spread a carrier. The trapped hole's energy is taken from its orbital, as calculated in the same structure without that carrier.", "At a charge of −1, it has 4 O at 1.82 to 1.91 Å, where Nb had 4 O at 1.85 to 1.92 Å. At a charge of +1, it has 6 O at 1.87 to 2.04 Å, where Nb had 4 O at 1.85 to 1.92 Å, and lies 0.4 Å off the site, and 2 O atoms have moved 0.8 Å off their sites. At a charge of +2, with one unpaired electron and 80% of the atoms' spin on two O, it has 6 O at 1.84 to 2.01 Å, where Nb had 4 O at 1.85 to 1.92 Å, and lies 0.6 Å off the site, and one O atom has moved 1.2 Å off its site.", "At a charge of +2, HSE06 leaves a force of 1.7 eV/Å, net of any in the perfect cell, on an atom, so that state might gain up to some tenths of an eV by relaxing. With self-interaction taken out, the study in r²SCAN traps a hole 1.10 eV from the valence-band top, at a charge of 0. Methods can differ by half an eV or more on such a carrier, even on one structure."]}, "run_times": {"this_property": ["Our DFT code, r²SCAN single point (12 atoms, 75 k-points): 4 s on 4 vCPUs (Intel Xeon).", "Our DFT code, HSE06 single point with band energies (12 atoms, 45 k-points, bands at 6 k-points): 35 s on 16 vCPUs (Intel Xeon).", "Our DFT code, r²SCAN single point with band energies (12 atoms, 128 k-points, bands at 4 k-points): 9 s on 4 vCPUs (Intel Xeon).", "Our DFT code, r²SCAN DFPT Γ-point phonons, permittivity and Born charges with their ground state (12 atoms, 75 k-points): 2.4 min on 16 vCPUs (Intel Xeon).", "pydefect, finite-size charge corrections, 24 runs: 2 to 3 s each on 4 vCPUs, summing to 53 s.", "Its runs, timed or not, include those on the perfect crystal, and the semilocal search for the defect's structures."]}}